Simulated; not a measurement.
{"formula": "Na8GeSi6O18", "space_group": "R-3m", "property": "band gap", "method": {"name": "HSE06, without phonons or spin–orbit coupling, but for the values that name the coupling", "program": "dft"}, "notes": ["Coordinates of k are in the reciprocal axes of the conventional cell."], "structure": {"cell": {"a": 10.005, "c": 13.071}, "sites": [["Na", "6c", 0, 0, 0.2375], ["Na", "9d", 0.5, 0, 0.5], ["Na", "9e", 0.5, 0, 0], ["Ge", "3a", 0, 0, 0], ["Si", "18h", 0.1542, 0.8458, 0.5713], ["O", "18g", 0.2626, 0, 0.5], ["O", "18h", 0.0857, 0.9143, 0.091], ["O", "18h", 0.1111, 0.8889, 0.6771]], "relaxed_in": "r²SCAN", "starting_structure": "a guess, made by putting other elements into another crystal's structure, and relaxing or resizing it with learned potentials"}, "values": {"band_gap_eV": 6.18, "gap_type": "indirect", "valence_top_at": "zone-boundary point k = (0, 0, 1.5)", "conduction_bottom_at": "Γ", "least_direct_gap_eV": 6.29, "least_direct_gap_at": "Γ", "band_gap_with_spin_orbit_eV": 6.18}, "ground_state": {"method": "r²SCAN", "program": "dft", "energy_above_hull_meV_per_atom": 4, "band_gap_eV": 5.05, "magnetic_order": "none"}, "notes_on_the_results": {"notes": ["Spin–orbit coupling doesn't change the gap in r²SCAN on this structure, and so is taken not to change HSE06's."], "on_the_method": {"known_error": "In our tests on 19 crystals other than halides to which it gave over 6 eV, HSE06 missed the measured gap, mostly an edge of absorption, by 0.65 eV on average, and was usually too narrow."}}, "run_times": {"this_property": ["HSE06 single point with band energies (33 atoms, 3×3×3 k-mesh, bands at 3 k-points): 23 s on 16 vCPUs (AMD EPYC).", "r²SCAN+SOC single point with band energies (33 atoms, 32 k-points, with a search for the band edges over many further k-points): 25 s on 16 vCPUs (Intel Xeon).", "Together these used 13 vCPU-minutes.", "Of these, the runs added for a study of the band edges with spin–orbit coupling (methods run: r²SCAN+SOC) used 6.7 vCPU-minutes.", "A calculation may also rest on runs that weren't added for it."]}}